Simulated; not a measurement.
{"formula": "In2AsP", "space_group": "I-42d", "property": "point defect", "of": {"defect": "interstitial As"}, "method": {"name": "r²SCAN+rVV10 supercell at one k-point, searched from several starting structures in PBEsol, corrected for its size, and set against HSE06's band edges", "program": "VASP 6.6.1, with our DFT code for the band edges and the permittivity, and pydefect 0.10.1 for the correction", "known_error": "This sort of defect wasn't checked systematically, but donors' levels deeper than 0.1 eV were 0.4 eV from measured ones on average, and anion vacancies' 0.6 eV; formation energies were 0.5 eV off for Schottky and Frenkel pairs, nearly all in halides, and a like calculation of neutral oxygen vacancies was 0.8 eV off."}, "notes": ["Charges from +1 to −3 were calculated, in a supercell of 48 atoms whose images lie 11.2 Å apart. There, at one mean-value k-point, away from Γ, VASP relaxed 46 defect structures with PBEsol, and then, with r²SCAN+rVV10, the best at each charge that the defect held. A relaxation stops, often at its first step in the second functional, once it is predicted to gain under 4 meV more in the first or 8 meV in the second, and that gain is counted. One that runs out of steps may have up to 50 meV left. The size correction (after Kumagai and Oba) uses a static permittivity of 13.9.", "Each charge's spin was chosen in PBEsol, at a k-point that splits degenerate levels, so a higher one may be the true one. Only its likeliest places were calculated, so a lower one may have been missed. Only the nearest neighbours are listed, so longer bonds may be left out."], "caution": "Some of these results are doubtful; see the notes after them.", "structure": {"cell": {"a": 5.984, "c": 11.958}, "sites": [["In", "8d", 0.2606, 0.25, 0.125], ["As", "4a", 0, 0, 0], ["P", "4b", 0, 0, 0.5]], "relaxed_in": "r²SCAN+rVV10", "starting_structure": "a calculated one from the Alexandria database"}, "values": {"host_band_gap_eV": 0.91, "stable_charges": [1, 0], "transition_levels": [{"charges": "+1/0", "above_valence_band_eV": 0.83, "below_conduction_band_eV": 0.07}], "formation_energy_with_fermi_level_at_valence_band_top_eV": {"+1": 2.11, "0": 2.94, "-1": 3.99}, "formation_energy_with_fermi_level_in_mid_gap_eV": 2.56, "growth_for_these_energies": {"favours_the_defect": "most", "chemical_potentials_from_elements_at_0_K_eV": {"As": -0.01}, "in_equilibrium_with": ["elemental P", "solid InAs from the Materials Project"]}, "opposite_growth": {"chemical_potentials_from_elements_at_0_K_eV": {"As": -0.72}, "in_equilibrium_with": ["elemental In", "solid InP from the Materials Project"], "adds_to_formation_energy_eV": 0.71}, "unpaired_electrons": {"+1": 0, "0": 1}}, "ground_state": {"method": "r²SCAN+rVV10", "program": "our DFT code", "energy_above_hull_meV_per_atom": 2, "magnetic_order": "none"}, "notes_on_the_results": {"notes": ["Aligned by the mean electrostatic potential, HSE06's valence-band top lies 0.18 eV below r²SCAN+rVV10's, and its conduction-band bottom 0.14 eV above r²SCAN+rVV10's, whose gap is 0.59 eV with the supercell's settings. Unless it is said below, a deep level stays put while those edges move, so its depth changes by that edge's shift.", "No negative state was found to be stable in the gap (though the crossing (0/−1) lies only 0.14 eV inside the conduction band).", "At a charge of 0, with one unpaired electron and 71% of the atoms' spin on one As and one P, it has 4 In at 2.61 Å, and one P atom has moved 4.5 Å away from it. At a charge of +1, it has 4 In at 2.59 to 2.65 Å, and one P atom has moved 3.3 Å away from it.", "These energies put the crystal 2 meV per atom above its competing phases of other formulas, which is within the functional's error, so it is taken as level with them, which narrows the chemical potentials' range or fixes them. From its element at 0 K, whatever else that would form, it costs 0.02 eV less.", "At charges of +1, −1 and −3, 14 of the structures began with this As exchanged with a nearby P. Low-lying results were relaxed at neighbouring charges too. The promising ones were relaxed with r²SCAN+rVV10 too, and were to count only where they lay over 0.05 eV below the best other structure. In VASP's runs with r²SCAN+rVV10, those led to a lower structure than the rest of the search did, by 0.06 eV at +1, 0.07 eV at 0, 0.08 eV at −1, 0.22 eV at −2 and 0.27 eV at −3. At +1, 0, −1, −2 and −3 this As has taken the place of one P, and lies 0.05 to 0.37 Å from that site. So the defect is there really As on P's site, with an interstitial P 3.07 to 4.64 Å away. At +1 that P has 2 As at 2.32 to 2.36 Å and 1 In at 2.45 Å. No barrier between the forms was calculated, so a higher one may persist, with other levels. At +1 a structure with this As on P's site and one with it as an ordinary interstitial are about equally low, so which of them the defect takes is uncertain. At 0 a structure with this As on P's site and one with it as an ordinary interstitial are about equally low, so which of them the defect takes is uncertain. At −1 a structure with this As on P's site and one with it as an ordinary interstitial are about equally low, so which of them the defect takes is uncertain. The distortions that might trap a carrier at +1 were sought only on the As and the atoms nearest it, which needn't include the displaced P. Once this As has the site of one P, and that atom lies about 4.7 Å away or more, the two are taken as separate defects, and aren't counted here. Those may together cost less.", "Where this defect's charge is −1, −2 or −3, an atom has left its site, or a carrier lies some way off, so the defect has no clear centre. The size correction's point charge is then put at whichever of several places, among the defect's parts, makes the correction largest. One point charge describes so extended a defect only roughly, so those energies and their levels are less sure.", "With the Fermi level at the valence-band top, the formation energy is 6.94 eV at a charge of −2 and 8.71 eV at −3. By these runs those charges are never stable, and in a larger cell the defect may not keep them.", "The remaining notes are on the crystal's structure and ground state.", "At its size, the gap in r²SCAN+rVV10 is typically 20 to 40% too narrow, by our tests, and can be under half the real one."]}, "run_times": {"this_property": ["Our DFT code, r²SCAN single point, 2 runs (8 atoms): 8 s (75 k-points) and 11 s (200 k-points) on 4 vCPUs (AMD EPYC).", "Our DFT code, r²SCAN single point with band energies, 3 runs (8 atoms): from 8 s (147 k-points, bands at 3 k-points) to 22 s (147 k-points, bands at 70 k-points) on 4 vCPUs (AMD EPYC), summing to 42 s.", "Our DFT code, HSE06 single point (8 atoms, 75 k-points): 27 s on 16 vCPUs (AMD EPYC).", "Our DFT code, r²SCAN DFPT Γ-point phonons, permittivity and Born charges with their ground state (8 atoms, 200 k-points, further k-points of its own for the field's response): 44 s on 16 vCPUs (AMD EPYC).", "pydefect, finite-size charge corrections, 58 runs: 1 to 4 s each on 4 vCPUs, summing to 2.5 min.", "Its runs, timed or not, include those on the perfect crystal, and any on an element, but not those behind its hull of competing phases."]}}